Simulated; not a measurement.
{"formula": "C12H11Br2NO4", "space_group": "P-1", "property": "band gap", "method": {"name": "HSE06, without phonons or spin–orbit coupling, but for the values that name the coupling", "program": "dft", "known_error": "In our tests on crystals of molecules or rare-gas atoms, HSE06's gap was 2 to 4.6 eV narrower than our G₀W₀'s and 3.8 narrower than one measured band gap, though 0.3 above one edge of absorption."}, "notes": ["Coordinates of k are in the reciprocal axes of the conventional cell."], "values": {"band_gap_eV": 4.26, "gap_type": "indirect", "valence_top_at": "zone-boundary point k = (0, 0.5, 0)", "conduction_bottom_at": "zone-boundary point k = (0.5, 0, 0)", "least_direct_gap_eV": 4.33, "least_direct_gap_at": "zone-boundary point k = (0.5, 0.5, 0)", "band_gap_with_spin_orbit_eV": 4.25}, "structure": {"cell": {"a": 7.294, "b": 8.749, "c": 10.775, "alpha": 79.33, "beta": 76.13, "gamma": 82.75}, "sites": [["C", "2i", 0.021, 0.355, 0.167], ["C", "2i", 0.1783, 0.5822, 0.8358], ["C", "2i", 0.1907, 0.1665, 0.6574], ["C", "2i", 0.1991, 0.1141, 0.7855], ["C", "2i", 0.2165, 0.0657, 0.5682], ["C", "2i", 0.235, 0.9542, 0.8264], ["C", "2i", 0.2432, 0.8957, 0.9643], ["C", "2i", 0.2545, 0.9081, 0.6102], ["C", "2i", 0.2642, 0.849, 0.7382], ["C", "2i", 0.2958, 0.958, 0.1546], ["C", "2i", 0.4138, 0.522, 0.2429], ["C", "2i", 0.4859, 0.3539, 0.2547], ["H", "2i", 0.0352, 0.3016, 0.2645], ["H", "2i", 0.0674, 0.267, 0.1036], ["H", "2i", 0.1111, 0.4505, 0.1306], ["H", "2i", 0.1662, 0.9104, 0.2137], ["H", "2i", 0.1781, 0.196, 0.8528], ["H", "2i", 0.2134, 0.1098, 0.468], ["H", "2i", 0.2667, 0.5283, 0.2963], ["H", "2i", 0.3229, 0.0613, 0.1876], ["H", "2i", 0.4142, 0.8689, 0.1566], ["H", "2i", 0.4199, 0.5724, 0.1416], ["H", "2i", 0.4998, 0.5898, 0.2787], ["O", "2i", 0.2217, 0.7627, 0.0184], ["O", "2i", 0.2223, 0.4511, 0.8852], ["O", "2i", 0.2766, 0.0085, 0.0226], ["O", "2i", 0.3804, 0.249, 0.292], ["N", "2i", 0.3177, 0.6869, 0.7732], ["Br", "2i", 0.1456, 0.3821, 0.5982], ["Br", "2i", 0.297, 0.7718, 0.487]], "relaxed_in": "r²SCAN+rVV10", "starting_structure": "a measured one from the Crystallography Open Database"}, "ground_state": {"method": "r²SCAN+rVV10", "program": "dft", "energy_above_hull_meV_per_atom": 272, "band_gap_eV": 3.32, "magnetic_order": "none"}, "notes_on_the_results": {"notes": ["The gap with spin–orbit coupling is HSE06's, less the 0.01 eV that the coupling takes from the gap in r²SCAN on this structure.", "The remaining notes are on the crystal's structure and ground state.", "Its volume ends 6% smaller than in the measured structure from which it began. The calculation leaves out thermal and zero-point expansion."]}, "run_times": {"this_property": ["HSE06 single point with band energies (60 atoms, 12 k-points, bands at 6 k-points): 52 s on 32 vCPUs (Intel Xeon).", "r²SCAN single point, 2 runs (60 atoms): 6 s (18 k-points) and 19 s (60 k-points) on 16 vCPUs (AMD EPYC).", "r²SCAN single point with band energies, 2 runs (60 atoms, 18 k-points): 19 s (bands at 59 k-points) and 26 s (bands at 95 k-points) on 16 vCPUs (AMD EPYC).", "r²SCAN+SOC single point with band energies (60 atoms, 18 k-points, with a search for the band edges over many further k-points): 21 s on 16 vCPUs (AMD EPYC).", "Together these used 52 vCPU-minutes.", "Of these, the runs added for a study of the band edges with spin–orbit coupling (methods run: r²SCAN, r²SCAN+SOC) used 24 vCPU-minutes.", "A calculation may also rest on runs that weren't added for it."]}}